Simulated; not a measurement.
{"formula": "Li2Pb9(P4O13)2(P2O7)2", "space_group": "P-1", "property": "spin–orbit splittings at the band edges", "method": {"name": "r²SCAN with spin–orbit coupling", "program": "dft", "known_error": "In our tests on 11 semiconductors with no atom heavier than tellurium, r²SCAN's split-off energies were typically 5% under the measured ones (in Carrier and Wei, arXiv:cond-mat/0403409), while its gaps are usually too narrow, and its spin splittings have had only one test against measurement (Sakano et al., arXiv:1205.3005)."}, "notes": ["The bands, and so the gap, were made self-consistent with spin–orbit coupling, with no atom moved.", "The crystal has an inversion, which with time reversal keeps every level twofold, so no band's spins are split.", "Coordinates of k are in the reciprocal axes of the conventional cell.", "The remaining notes are on the crystal's structure and ground state.", "The gap in r²SCAN is typically 20 to 30% too narrow, by our tests.", "With spin–orbit coupling a gap in r²SCAN is usually too narrow, so it needn't be nearer the real one than the gap without."], "caution": "The crystal's structure or ground state is in some doubt; see the notes after the results.", "values": {"r²SCAN_gap_without_the_coupling_eV": 4.43, "r²SCAN_gap_with_the_coupling_eV": 4.05, "valence_top_at": "zone-boundary point k = (0.5, 0.5, 0)", "conduction_bottom_at": "zone-boundary point k = (0.5, 0.5, 0.5)", "valence_spin_splitting_meV": 0, "valence_spin_splitting_coefficient_α_eV_Å": 0, "conduction_spin_splitting_meV": 0, "conduction_spin_splitting_coefficient_α_eV_Å": 0}, "structure": {"cell": {"a": 7.367, "b": 7.736, "c": 15.548, "alpha": 80.48, "beta": 85.95, "gamma": 79.95}, "sites": [["Li", "2i", -0.0053, 0.4811, 0.3101], ["Pb", "1a", 0, 0, 0], ["Pb", "2i", 0.1617, 0.9745, 0.2498], ["Pb", "2i", 0.2381, 0.6399, 0.4955], ["Pb", "2i", 0.3896, 0.3077, 0.0073], ["Pb", "2i", 0.4164, 0.6817, 0.751], ["P", "2i", 0.0348, 0.6045, 0.878], ["P", "2i", 0.1847, 0.0387, 0.5903], ["P", "2i", 0.2044, 0.6365, 0.1497], ["P", "2i", 0.2753, 0.2652, 0.4257], ["P", "2i", 0.3242, 0.042, 0.8411], ["P", "2i", 0.3894, 0.265, 0.6746], ["O", "2i", 0.0005, 0.1453, 0.6102], ["O", "2i", 0.0377, 0.659, 0.7801], ["O", "2i", 0.0398, 0.5845, 0.1], ["O", "2i", 0.0913, 0.3906, 0.4274], ["O", "2i", 0.1015, 0.2626, 0.0752], ["O", "2i", 0.1381, 0.6485, 0.2432], ["O", "2i", 0.1508, 0.9847, 0.8176], ["O", "2i", 0.204, 0.842, 0.6146], ["O", "2i", 0.2267, 0.5654, 0.9149], ["O", "2i", 0.2361, 0.8179, 0.1016], ["O", "2i", 0.2461, 0.0801, 0.4906], ["O", "2i", 0.2597, 0.4313, 0.6433], ["O", "2i", 0.3094, 0.088, 0.9329], ["O", "2i", 0.3275, 0.205, 0.3382], ["O", "2i", 0.3403, 0.0954, 0.6414], ["O", "2i", 0.3503, 0.2261, 0.7781], ["O", "2i", 0.3706, 0.4921, 0.1381], ["O", "2i", 0.4082, 0.7401, 0.3426], ["O", "2i", 0.4232, 0.3402, 0.4641], ["O", "2i", 0.5039, 0.0938, 0.1742]], "relaxed_in": "r²SCAN", "starting_structure": "a measured one from the Crystallography Open Database"}, "ground_state": {"method": "r²SCAN", "program": "dft", "energy_above_hull_meV_per_atom": 3, "magnetic_order": "none"}, "notes_on_the_results": {"notes": ["Without the coupling, neither edge is a threefold level that lies clear of the other bands, so no split-off energy is given.", "The remaining notes are on the crystal's structure and ground state.", "The ground state's band edges weren't searched for again with spin–orbit coupling, so its gap with that may be too wide."]}, "run_times": {"this_property": ["r²SCAN+SOC single point with band energies (63 atoms, 12 k-points, with a search for the band edges over many further k-points): 85 s on 16 vCPUs (Intel Xeon)."]}}